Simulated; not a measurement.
{"formula": "ZrNb2Sn", "space_group": "Cmcm", "property": "Bader charges", "method": {"name": "r²SCAN, with Bader's analysis of the density", "program": "our DFT code", "known_error": "In our tests on over 100 crystals, our DFT code's and VASP's mean charges of an element differed by 0.01 e in the median, and by about 0.3 e at most, in perchlorates, where our DFT code's match a calculation with all the electrons."}, "notes": ["A Bader charge is not an oxidation state: in a salt it's usually smaller, and in an alloy it also counts how the atoms share the space.", "Our own script averages the atoms' charges, and gives any maximum of the density on a bond between two like atoms of a non-metal or metalloid to those atoms.", "Electrons between the atoms, as in an electride, count as an atom's unless the density has a maximum there.", "The values leave out spin–orbit coupling."], "structure": {"cell": {"a": 4.212, "b": 20.658, "c": 3.779}, "sites": [["Zr", "4c", 0, 0.1957, 0.25], ["Nb", "4c", 0, 0.5558, 0.25], ["Nb", "4c", 0, 0.9421, 0.25], ["Sn", "4c", 0, 0.3389, 0.25]], "relaxed_in": "r²SCAN", "starting_structure": "a calculated one from the Alexandria database"}, "values": {"mean_charges_e": {"Zr": 1.25, "Nb": 0.17, "Sn": -1.59}, "mean_basin_volumes_Å3": {"Zr": 17.2, "Nb": 18.5, "Sn": 28.0}}, "ground_state": {"method": "r²SCAN", "program": "our DFT code", "energy_above_hull_meV_per_atom": 50, "magnetic_order": "none"}, "run_times": {"this_property": ["Our DFT code, r²SCAN single point with Bader charges (8 atoms, 528 k-points): 19 s on 4 vCPUs (AMD EPYC)."]}}